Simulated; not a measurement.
{"series": "Core levels after adsorption of O on fluorinated crystalline oxides", "what_changes": "the oxide", "about": "These values are gathered from the members' own records, and the series may have further members that aren't given here. A pair of members is compared in the methods that have both. The methods disagree on it if two put it in opposite orders, each by more than any stated margin, and it's otherwise too close to tell if one is within that margin. Signs are counted likewise. A percentage is null where the mean size is within the margin. Agreement between methods doesn't show that they're right.", "quantities": [{"quantity": "O 1s binding energy from the clean face's vacuum level, in eV", "methods_and_checks": ["Plane-wave PAW DFT in VASP 6.6.1, as the difference of total energies with and without a core hole, corrected on a surface for the hole's periodic images. Each functional takes the same structure, which r²SCAN+rVV10 in our DFT code relaxed, mostly from a learned potential's proposal. Each element's binding energies are tied to one measured line, so the functionals' agreement on their size shows little, and it's their changes between members that test them. The runs have a frozen core, and on our test molecules r²SCAN's 2p shifts of Al, Si, P and S were on average 6 to 7% larger than all-electron PySCF's, by up to 0.6 eV, and some metals' were off by as large a share or more. A small shift whose initial- and final-state parts nearly cancel can be off by a larger one. A member with unlike atoms of an element gives the sort that its note names. Unless the quantity names an element, that atom can be of another element from one member to the next, as the one that binds comes first. Outside metals each face has its own zero, its vacuum level, so a change of binding energy between faces includes that of their potentials, and spectra wouldn't show it as it stands. Members can differ in their site and coverage, and their own records have the known errors."], "members": [{"member": "fluorinated MgO(111), with 13.1 bridging F per nm²", "note": "1s of O, bonded to O and 3 Mg of the surface; its sort is unchecked against measurements", "r²SCAN": 538.69, "HSE06": 538.84, "PBEsol": 538.67}, {"member": "α-cristobalite SiO₂(101) with 4.9 F per nm²", "note": "1s of O, bonded to O and Si of the surface; its own record has a doubt; its sort is unchecked against measurements. Its energy was slow to settle, probably as electrons drifted into a level that the hole pulls down, so every functional's value may include some or all of that transfer.", "HSE06": 540.31, "PBEsol": 540.12}, {"member": "fluorinated monoclinic HfO₂(-111), with 18.3 F per nm²", "note": "1s of O, bonded to O and 3 Hf of the surface; its own record has a doubt; its sort is unchecked against measurements. Its energy was slow to settle, probably as electrons drifted into a level that the hole pulls down, so every functional's value may include some or all of that transfer.", "HSE06": 540.68, "PBEsol": 540.26}]}, {"quantity": "shift from the substrate's own line, of a surface atom that the species has changed, in eV", "methods_and_checks": ["Plane-wave PAW DFT in VASP 6.6.1, as the difference of total energies with and without a core hole, corrected on a surface for the hole's periodic images. Each functional takes the same structure, which r²SCAN+rVV10 in our DFT code relaxed, mostly from a learned potential's proposal. Each element's binding energies are tied to one measured line, so the functionals' agreement on their size shows little, and it's their changes between members that test them. The runs have a frozen core, and on our test molecules r²SCAN's 2p shifts of Al, Si, P and S were on average 6 to 7% larger than all-electron PySCF's, by up to 0.6 eV, and some metals' were off by as large a share or more. A small shift whose initial- and final-state parts nearly cancel can be off by a larger one. A member with unlike atoms of an element gives the sort that its note names. Unless the quantity names an element, that atom can be of another element from one member to the next, as the one that binds comes first. Outside metals each face has its own zero, its vacuum level, so a change of binding energy between faces includes that of their potentials, and spectra wouldn't show it as it stands. Members can differ in their site and coverage, and their own records have the known errors."], "members": [{"member": "fluorinated MgO(111), with 13.1 bridging F per nm²", "note": "1s of surface O bonded to 3 Mg, and to O of the species; its sort is unchecked against measurements", "r²SCAN": 2.09, "HSE06": 2.24, "PBEsol": 2.05}, {"member": "α-cristobalite SiO₂(101) with 4.9 F per nm²", "note": "1s of surface O bonded to Si, and to O of the species; its own record has a doubt; its sort is unchecked against measurements. Its energy was slow to settle, probably as electrons drifted into a level that the hole pulls down, so every functional's value may include some or all of that transfer.", "r²SCAN": 1.32, "HSE06": 1.44, "PBEsol": 1.34}, {"member": "fluorinated monoclinic HfO₂(-111), with 18.3 F per nm²", "note": "1s of surface O bonded to 3 Hf, and to O of the species; its own record has a doubt; its sort is unchecked against measurements. Its energy was slow to settle, probably as electrons drifted into a level that the hole pulls down, so every functional's value may include some or all of that transfer.", "r²SCAN": 2.88, "HSE06": 3.03, "PBEsol": 2.77}], "agreement": {"margin": 0.1, "all methods": {"on_each_member's_sign": {"agree": 3, "disagree": 0}, "on_each_pair's_order": {"agree": 3, "disagree": 0}}, "HSE06 against r²SCAN": {"on_each_member's_sign": {"agree": 3, "disagree": 0}, "on_each_pair's_order": {"agree": 3, "disagree": 0}, "mean_difference": 0.14, "mean_absolute_difference_as_percent_of_the_mean_size": 6.7, "mean_absolute_difference_in_changes_between_members_as_percent_of_their_mean_size": 1.9}, "PBEsol against r²SCAN": {"on_each_member's_sign": {"agree": 3, "disagree": 0}, "on_each_pair's_order": {"agree": 3, "disagree": 0}, "mean_difference": -0.0433, "mean_absolute_difference_as_percent_of_the_mean_size": 2.7, "mean_absolute_difference_in_changes_between_members_as_percent_of_their_mean_size": 8.3}}}]}